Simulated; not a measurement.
{"property": "core-level binding energies and their shifts (XPS)", "surface": "hydroxylated anatase TiO₂(001), with 4.7 terminal OH per nm²", "species": "What this step leaves on the surface.", "step": "Surface group's replacement, on hydroxylated anatase TiO₂(001), with 4.7 terminal OH per nm²: EtOH replaces a surface OH with OEt, releasing H₂O", "equation": "OH* + EtOH → OEt* + H₂O", "notation": "A star marks what is bound to the surface.", "molecules": ["EtOH, ethanol", "H₂O, water"], "structure_from": "r²SCAN+rVV10 in our DFT code relaxed it, after a search with a learned potential. In that functional the step's energy is -0.25 eV, where a negative one is downhill. That doesn't show that the step occurs, and the product may have lower forms.", "series": ["Core levels after a step on several surfaces: EtOH replaces a surface OH with OEt, releasing H₂O, changing the surface", "Core levels after a step on hydroxylated anatase TiO₂(001), with 4.7 terminal OH per nm²: HY replaces a surface OH with Y, releasing H₂O, changing the molecule HY"], "slab": "The slab was cut from the bulk crystal, with 4 trilayers, of which the lowest 2 are held. Split water has opened every third row of its Ti–O–Ti bridges, at places that were sought with the learned potential PET-MAD and ranked in r²SCAN+rVV10. Its back has the same ending, which is held too. Here its cell has 78 O, 36 Ti, 16 H and 2 C in all, on 1.28 nm², which makes 0.78 of the added species per nm². The spacing of the opened rows is this cell's, and the slab leaves out the real clean face's reconstruction. One OH in six gives no hydrogen bond.", "definition": "A binding energy is the energy that takes one electron out of that atom's core shell, with the other electrons relaxed and the nuclei held, as in the main line of an X-ray photoelectron spectrum (XPS). It counts from the clean face's vacuum level, with the substrate's own lines held where they are on the clean face, as spectra are aligned in practice. A measured spectrum counts from the sample's Fermi level, and so lies several eV lower, so it's the distances between the lines here, the substrate's included, that compare with one. A shift is this line less the other, so that a positive one is a higher binding energy. Its initial-state part is the change in the depth of the shell's Kohn–Sham level without a hole, and its final-state part is the rest, which is negative where the hole is better screened. Satellites, multiplets and vibrations are left out.", "method": "Plane-wave PAW DFT in VASP 6.6.1, in r²SCAN, HSE06 and PBEsol, all on that one structure, with a cutoff of 450 eV, real-space projectors, Gaussian smearing of 0.05 eV, a shifted 2×2 mesh, and the Coulomb kernel cut off across the vacuum. The PAW files are O, Ti_sv, H and C. Each energy is the difference of two self-consistent total energies, with and without the hole (ΔSCF). The hole is spherical and has no spin, and the rest of the core is frozen. The runs have no spin. The electron leaves the slab. Our own classical correction turns the thin slab, with a hole in every cell, into a thick solid with one hole. It treats the hole as a charge in a layered dielectric (after Komsa and Pasquarello, Phys. Rev. Lett. 110, 095505, 2013), whose permittivity is the slab's own answer to a field in r²SCAN. With a hole the bands' fillings are held, with few or no empty bands, so VASP's warnings of too few bands and of their order are expected. The energy is minimised until a step gains under 3 meV, or for at most 16 steps (twice, if those still gain over 30), in PBEsol from the ground state's orbitals, and then in each other functional from the last one's. That aims at the state which grows out of the ground state, though where the hole pulls an empty level down, electrons can drift into it. HSE06 took one point of that mesh, plus r²SCAN's change from there to the whole mesh. Charges are Bader's, from critic2, and count the hole's own. They're only a rough guide to a shift, since a hole makes its atom's basin swell, and the border between two atoms of one element moves easily. So a species' gain of Bader electrons overstates what the hole draws from the slab, most of all where its atom is bonded to the surface. A bond here is a distance within about 0.4 Å of the sum of two covalent radii.", "scale": "The calculation gives only differences, so each functional is made to match one measured line of each element, which no shift depends on: O 1s at 539.9 eV in H2O gas (as given by Ozaki et al., 2016); C 1s at 290.84 eV in CH4 gas (as given by Wang and Chong, 2025); Ti 2p3/2 at 453.8 eV from the Fermi level in titanium (as given by the X-Ray Data Booklet), with HSE06 made to match r²SCAN on TiCl4 gas instead. ", "known_errors": "Our lab check was on OH, water and small molecules on oxides, half of them on TiO₂. r²SCAN missed 14 measured shifts between two lines of one element in one sample by 0.30 eV on average, or 11% of their mean size (HSE06 by 0.31 eV and PBEsol by 0.29 eV), and by 1.1 at most, and had the right sign in 14 of the 14 of 0.2 eV or more. It missed 4 distances between lines of unlike elements by 0.34 eV on average, or 0.16% (HSE06 by 0.26 eV and PBEsol by 0.53 eV), and by 0.5 at most. That met our own marks. A transition metal's own line in a compound is less sure: r²SCAN missed 6 measured shifts of Ti, Cr, Fe and Co between gases by 0.45 eV on average, or 18% (HSE06 by 0.30 eV). The scale of Ti is set in a metallic crystal, and carries over to other materials less well. On such scales r²SCAN's binding energies of gases were off from measurements by -0.1 to +0.1 eV for Sn, -1.2 to -0.3 eV for Ti, -1.1 to -0.3 eV for Cr, +0.3 to +0.4 eV for Fe and +0.2 to +0.9 eV for Co (at most 0.3%), and no other element was tested. A distance between such a line and another element's has that error too, and shifts between like compounds should be surer. On the molecules by which we chose the PAW files, r²SCAN's shifts differed on average from those of all-electron PySCF, whose whole core relaxes, by 0.03 eV for O (2%; 8 molecules; 0.05 eV in the final-state part alone), 0.05 eV for C (1%; 10 molecules; 0.03 eV in the final-state part alone) and 0.09 eV for Ti (3%; 3 molecules; 0.10 eV in the final-state part alone). In tests on a few insulators and semiconductors, a line moved by 0.03 eV on average and 0.16 at most with the holes twice as far apart, at the same coverage (21 holes, in PBEsol); by 0.03 eV on average and 0.10 at most with a thicker slab (9 holes, in PBEsol); by 0.01 eV on average and 0.08 at most with a finer k-mesh (15 holes, in PBEsol); by 0.03 eV on average and 0.13 at most with a cutoff of 600 eV and exact projectors (9 holes, in r²SCAN). Between our thin slabs of one compound, the distance of the substrate's own lines from each other varies by up to about 0.4 eV (0.7 in SrTiO₃). No shift of a surface species from a free molecule was checked against measurements, and such a one also has the error of the face's vacuum level. The lines are for this coverage, and include the field of the species in the other cells. In three PBEsol tests outside metals, a quarter of the coverage moved a line by 0.14 to 0.37 eV, or 14 to 27% of the species' change to the vacuum level. A line also depends on its structure: bonds 0.02 Å shorter moved one molecule's Hf 4f by 0.22 eV.", "substrate": {"about": "Its own lines are of a hole on one atom near the clean slab's middle, which is only 5 Å under its outermost atoms, moved by their initial-state shifts to the mean of that element's atoms there.", "binding_energy_eV": {"Ti 2p3/2": {"r²SCAN": 463.5, "HSE06": 463.84, "PBEsol": 463.03}, "O 1s": {"r²SCAN": 535.65, "HSE06": 535.76, "PBEsol": 535.69}}, "standard_deviation_of_those_atoms'_levels_in_r²SCAN_eV": {"Ti": 0.06, "O": 0.12}, "electronic_permittivity_in_the_slab's_middle_in_r²SCAN": 5.7, "change_of_the_vacuum_level_from_the_clean_face's_in_r²SCAN_eV": -0.22}, "lines": [{"line": "O 1s", "atom": "O1", "which_is": "O in C2H5O, bonded to C, and to Ti of the surface", "atoms_like_it_with_itself": 1, "bond_lengths_ang": {"C": [1.44], "surface Ti": [1.82]}, "hydrogen_bonds": ["accepted from O, 1.61 Å from the H"], "height_over_the_clean_face's_outermost_heavy_atom_ang": 0.1, "binding_energy_eV": {"r²SCAN": 536.8, "HSE06": 536.82, "PBEsol": 536.9}, "shifts": [{"from": "the substrate's own line", "eV": {"r²SCAN": 1.14, "HSE06": 1.06, "PBEsol": 1.21}, "initial-state_part_in_r²SCAN_eV": 0.29, "final-state_part_in_r²SCAN_eV": 0.85}, {"from": "free EtOH's O bonded to H and C", "eV": {"r²SCAN": -1.97, "HSE06": -1.94, "PBEsol": -1.93}, "initial-state_part_in_r²SCAN_eV": 1.17, "final-state_part_in_r²SCAN_eV": -3.14}], "in_r²SCAN": {"bader_charge_without_and_with_the_hole_e": [-1.13, -0.69], "species'_gain_of_bader_electrons_with_the_hole": 0.38, "correction_for_the_hole's_images_already_included_eV": 2.52}}, {"line": "C 1s", "atom": "C2", "which_is": "C in C2H5O, bonded to 2 H, O and C", "atoms_like_it_with_itself": 1, "bond_lengths_ang": {"H": [1.09, 1.1], "O": [1.44], "C": [1.51]}, "height_over_the_clean_face's_outermost_heavy_atom_ang": 1.3, "binding_energy_eV": {"r²SCAN": 291.7, "HSE06": 291.77, "PBEsol": 291.66}, "shifts": [{"from": "free EtOH's C bonded to 2 H, O and C", "eV": {"r²SCAN": -0.64, "HSE06": -0.61, "PBEsol": -0.7}, "initial-state_part_in_r²SCAN_eV": 0.98, "final-state_part_in_r²SCAN_eV": -1.62}], "in_r²SCAN": {"bader_charge_without_and_with_the_hole_e": [0.48, -0.56], "species'_gain_of_bader_electrons_with_the_hole": 0.22, "correction_for_the_hole's_images_already_included_eV": 2.76}}, {"line": "C 1s", "atom": "C3", "which_is": "C in C2H5O, bonded to 3 H and C", "atoms_like_it_with_itself": 1, "bond_lengths_ang": {"H": [1.09, 1.09, 1.09], "C": [1.51]}, "height_over_the_clean_face's_outermost_heavy_atom_ang": 1.7, "binding_energy_eV": {"r²SCAN": 290.07, "HSE06": 290.1, "PBEsol": 290.04}, "shifts": [{"from": "free EtOH's C bonded to 3 H and C", "eV": {"r²SCAN": -0.67, "HSE06": -0.65, "PBEsol": -0.73}, "initial-state_part_in_r²SCAN_eV": 0.67, "final-state_part_in_r²SCAN_eV": -1.34}], "in_r²SCAN": {"bader_charge_without_and_with_the_hole_e": [0.06, -1.11], "species'_gain_of_bader_electrons_with_the_hole": 0.15, "correction_for_the_hole's_images_already_included_eV": 2.87}}, {"line": "Ti 2p3/2", "atom": "Ti4", "which_is": "surface Ti bonded to 4 O, and to O of the species", "atoms_like_it_with_itself": 1, "bond_lengths_ang": {"O": [1.77, 1.97, 1.97, 2.03], "species O": [1.82]}, "height_over_the_clean_face's_outermost_heavy_atom_ang": -1.5, "binding_energy_eV": {"r²SCAN": 463.18, "HSE06": 463.41, "PBEsol": 462.76}, "shifts": [{"from": "the substrate's own line", "eV": {"r²SCAN": -0.32, "HSE06": -0.43, "PBEsol": -0.28}, "initial-state_part_in_r²SCAN_eV": -0.58, "final-state_part_in_r²SCAN_eV": 0.26}], "in_r²SCAN": {"bader_charge_without_and_with_the_hole_e": [2.27, 2.07], "correction_for_the_hole's_images_already_included_eV": 2.38}}], "agreement_of_the_functionals": {"shifts_whose_sign_they_agree_on": 5, "shifts_whose_sign_they_disagree_on": 0, "their_mean_span": "0.10 eV, or 10% of the shifts' mean size"}, "clean_face's_top_atoms'_binding_energies_in_r²SCAN_eV": ["O bonded to H and Ti, 0.1 Å deep: 536.17", "O bonded to H and Ti, 0.1 Å deep: 536.97", "Ti bonded to 5 O, 1.7 Å deep: 463.21", "O bonded to 2 Ti, 0.9 Å deep: 535.73", "O bonded to 3 Ti, 1.9 Å deep: 535.79", "O bonded to 3 Ti, 3.5 Å deep: 535.63"], "structure": {"about": "In Å, with z along the outward normal. The atoms with lines are numbered, and the rest of the species and the slab's nearest atoms follow.", "cell_ang": [[11.325, 0.0, 0.0], [0.0, 11.325, 0.0], [0.0, 0.0, 24.0]], "atoms": ["O1 0.00 0.00 0.00", "C2 0.66 0.08 1.27", "C3 1.01 1.49 1.67", "Ti4 -0.07 0.96 -1.54", "H 0.12 2.12 1.72", "H 1.72 1.93 0.97", "H 1.48 1.47 2.66", "H 1.57 -0.54 1.21", "H -0.01 -0.38 2.00", "H -0.02 -1.60 -0.20", "O -0.08 2.65 -1.02", "O 1.82 0.70 -2.00", "O -1.97 0.65 -1.96", "O -0.08 0.54 -3.53", "H 2.38 -2.56 -0.02", "O 0.16 -2.57 -0.27", "H 3.77 -1.05 -0.13", "O 3.96 -0.07 -0.15", "O 3.66 2.67 -0.95", "O 3.32 -2.56 -0.25", "Ti -1.95 0.50 -3.98", "Ti 1.82 0.49 -3.97", "Ti -0.07 4.34 -1.77", "Ti 3.72 0.98 -1.58"]}, "run_times": ["the ground state of a slab in VASP, in PBEsol and then r²SCAN, with its answer to a field (132 atoms): 1,124 s on 16 vCPUs (Intel Xeon).", "the ground state of a slab in VASP, in PBEsol and then r²SCAN and then HSE06 (132 atoms): 2,474 s on 16 vCPUs (AMD EPYC).", "a core hole of a slab in VASP, in PBEsol and then r²SCAN, 4 runs (132 atoms): 626 to 794 s each on 16 vCPUs (AMD EPYC, Intel Xeon).", "a core hole of a slab in VASP, in PBEsol and then r²SCAN and then HSE06, 4 runs (132 atoms): 1,840 to 2,722 s each on 16 vCPUs (AMD EPYC, Intel Xeon)."]}